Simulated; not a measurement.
{"formula": "Ga3AlN4", "space_group": "Cm", "property": "dielectric response", "method": {"name": "r²SCAN perturbation theory, at 0 K", "program": "dft", "known_error": "In our tests against measurements, in r²SCAN, electronic permittivities of main-group and closed-shell compounds were typically 4% too high (65 crystals), and static ones under 20 were 4% off (85, mostly measured at room temperature)."}, "notes": ["The indices and the reflectance, at normal incidence, hold well below the gap and above the vibrations, and the polarisability is by Clausius and Mossotti's relation. A single permittivity is a mean over directions, and the single index and the reflectance follow from the mean electronic permittivity. The principal indices are listed lowest first, and the birefringence is their spread.", "Tensors have x along a and y in the plane of a and b, and a Born tensor is that of the atom at its site's listed position, with a row for each direction of the field. An element's sites are numbered in the structure's order.", "The listed frequencies are harmonic, at Γ and transverse, with each degenerate set given once. Stability away from Γ wasn't calculated.", "The static permittivity is for a cell that keeps its shape, so it leaves out any part from a piezoelectric strain.", "The remaining notes are on the crystal's structure and ground state.", "The gap in r²SCAN is typically 20 to 30% too narrow, by our tests."], "structure": {"cell": {"a": 11.647, "b": 3.164, "c": 5.477, "beta": 118.05}, "sites": [["Ga", "2a", 0, 0, 0], ["Ga", "2a", 0.2487, 0, 0.5817], ["Ga", "2a", 0.498, 0, 0.4964], ["Al", "2a", 0.7482, 0, 0.0808], ["N", "2a", 0.1908, 0, 0.1837], ["N", "2a", 0.4379, 0, 0.7712], ["N", "2a", 0.6879, 0, 0.6937], ["N", "2a", 0.9332, 0, 0.2651]], "relaxed_in": "r²SCAN", "starting_structure": "an ordered model of a disordered alloy, made by putting other elements into a structure from the Materials Project or the Crystallography Open Database and relaxing it with the learned potential PET-OMat"}, "values": {"static_permittivity": 9.4, "electronic_permittivity": 5.07, "ionic_permittivity": 4.33, "refractive_index": 2.25, "principal_refractive_indices": [2.24, 2.24, 2.274], "birefringence": 0.035, "reflectance_below_the_gap": 0.148, "electronic_polarisability_Å3_per_formula_unit": 12.2, "static_permittivity_tensor": [[9.86, 0, 0.43], [0, 9.05, 0], [0.43, 0, 9.29]], "electronic_permittivity_tensor": [[5.14, 0, 0.07], [0, 5.02, 0], [0.07, 0, 5.05]], "born_charges_e": [{"site": "Ga1", "mean": 2.64, "tensor": [[2.59, 0, 0.04], [0, 2.64, 0], [0.05, 0, 2.68]]}, {"site": "Ga2", "mean": 2.64, "tensor": [[2.69, 0, 0.15], [0, 2.63, 0], [0.13, 0, 2.6]]}, {"site": "Ga3", "mean": 2.66, "tensor": [[2.75, 0, 0], [0, 2.63, 0], [-0.01, 0, 2.61]]}, {"site": "Al", "mean": 2.64, "tensor": [[2.79, 0, 0.03], [0, 2.49, 0], [0.05, 0, 2.63]]}, {"site": "N1", "mean": -2.6, "tensor": [[-2.7, 0, -0.09], [0, -2.46, 0], [-0.1, 0, -2.66]]}, {"site": "N2", "mean": -2.69, "tensor": [[-2.74, 0, -0.04], [0, -2.62, 0], [-0.09, 0, -2.7]]}, {"site": "N3", "mean": -2.63, "tensor": [[-2.7, 0, -0.05], [0, -2.64, 0], [-0.04, 0, -2.54]]}, {"site": "N4", "mean": -2.66, "tensor": [[-2.69, 0, -0.03], [0, -2.67, 0], [0.02, 0, -2.63]]}], "infrared_active_frequencies_cm-1": [152, 154, 178, 185, 199, 248, 343, 417, 428, 556, 566, 567, 574, 591, 603, 633, 649, 654, 700, 703, 712], "permittivity_that_each_adds": [0.0, 0.0, 0.0, 0.01, 0.01, 0.03, 0.0, 0.13, 0.12, 1.33, 0.86, 0.56, 0.18, 0.31, 0.02, 0.35, 0.15, 0.25, 0.0, 0.01, 0.01], "other_optical_frequencies_cm-1": [], "highest_polar_longitudinal_frequency_cm-1": 796}, "ground_state": {"method": "r²SCAN", "program": "dft", "energy_above_hull_meV_per_atom": 4, "magnetic_order": "none"}, "notes_on_the_results": {"notes": ["Of the 4.33 that the ions add to the mean permittivity, 1.33 comes from the vibration at 556 cm⁻¹ (kinetic energy 78% N, 11% Ga and 10% Al), 0.86 from that at 566 cm⁻¹ (86% N and 14% Ga) and 0.56 from that at 567 cm⁻¹ (86% N and 13% Ga). The lowest vibration that adds 0.1 or more is at 417 cm⁻¹ (44% Ga, 39% Al and 17% N), and adds 0.13. The polar vibrations' mean frequency, weighted by what each adds and taken over inverse squares, is 564 cm⁻¹. That leaves out those under 417 cm⁻¹, which together add only 0.04.", "The lowest optical vibration's kinetic energy is 86% Ga and 12% N, and the highest one's 98% N."]}, "run_times": {"this_property": ["r²SCAN DFPT Γ-point phonons, permittivity and Born charges with their ground state (8 atoms, 200 k-points, further k-points of its own for the field's response): 19 s on 16 vCPUs (AMD EPYC)."]}}